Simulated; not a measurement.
{"formula": "C3H6AuIN2S", "space_group": "P2_1/c", "property": "relaxed structure and formation energy", "method": {"name": "r²SCAN+rVV10", "program": "dft", "known_error": "On molecular and organic crystals with hydrogen in our tests, none with a Hubbard U, it put 14 formation energies 0.1 eV per atom below their measured enthalpies, and made volumes 5% too small, on average. Its competing phases and elements may have used any of our builds. Put on one zero, their energies agreed within 0.13 meV per atom in nine of ten, but about one magnetic run in fifty ended in another state."}, "notes": ["The values with spin–orbit coupling rest on a further run, with no atom moved. All the others leave it out.", "The hull is built from a list of measured and predicted phases of these elements, in the same method. Most of those were relaxed by a learned potential and then loosely by DFT, which in a few left the potential's cell as it was.", "In our tests the cohesive energies of 22 transition metals missed by 0.4 eV per atom on average, and a compound carries its elements' errors in proportion.", "The formation energy leaves out zero-point energy, which matters with so much hydrogen, and in our tests those of compounds rich in N–H bonds lay 0.06 to 0.19 eV per atom below their measured enthalpies.", "An organic compound can lie far above the hull and still keep, since its bonds change only over high barriers.", "The groups are judged by their atoms' distances, and leave out bonds to metals.", "A label such as Au1 counts that element's sites, in the structure's order.", "The formation energy is relative to fcc Au, graphite, N₂ molecules, H₂ molecules, orthorhombic S₈ and solid I₂.", "Our list of phases has no other structure of this formula, so none was compared.", "In our tests on compounds of Rh, Ir, Pd, Pt or Au with oxygen or a halogen, the gap in r²SCAN+rVV10 was typically 30 to 50% narrower than HSE06's, which may itself be too wide.", "With spin–orbit coupling a gap in r²SCAN+rVV10 is usually too narrow, so it needn't be nearer the real one than the gap without."], "caution": "Some of these results are doubtful; see the notes after them.", "structure": {"cell": {"a": 6.321, "b": 14.105, "c": 8.197, "beta": 100.31}, "sites": [["Au", "2a", 0, 0, 0], ["Au", "2b", 0.5, 0, 0], ["C", "4e", 0.0176, 0.1159, 0.6554], ["C", "4e", 0.128, 0.1618, 0.413], ["C", "4e", 0.2852, 0.0877, 0.5031], ["N", "4e", 0.0111, 0.6798, 0.9657], ["N", "4e", 0.1744, 0.056, 0.6362], ["H", "4e", 0.0339, 0.1344, 0.2974], ["H", "4e", 0.1328, 0.7275, 0.9821], ["H", "4e", 0.2089, 0.2267, 0.3865], ["H", "4e", 0.244, 0.0129, 0.7297], ["H", "4e", 0.3094, 0.0288, 0.4223], ["H", "4e", 0.4408, 0.1189, 0.556], ["S", "4e", 0.1382, 0.6133, 0.6935], ["I", "4e", 0.461, 0.6634, 0.3553]], "relaxed_in": "r²SCAN+rVV10", "before_relaxation": {"source": "a measured one from the Crystallography Open Database", "space_group": "P2_1/c", "cell": {"a": 6.54, "b": 14.089, "c": 8.184, "beta": 99.75}, "sites": [["Au", "2a", 0, 0, 0], ["Au", "2b", 0.5, 0, 0], ["C", "4e", 0.0191, 0.1174, 0.6586], ["C", "4e", 0.1373, 0.1658, 0.4193], ["C", "4e", 0.2829, 0.0919, 0.5079], ["N", "4e", 0.0072, 0.6813, 0.9628], ["N", "4e", 0.1742, 0.0606, 0.6414], ["H", "4e", 0.0636, 0.1417, 0.3116], ["H", "4e", 0.114, 0.721, 0.976], ["H", "4e", 0.2122, 0.2248, 0.4007], ["H", "4e", 0.219, 0.024, 0.727], ["H", "4e", 0.3026, 0.0387, 0.4331], ["H", "4e", 0.4197, 0.1198, 0.5531], ["S", "4e", 0.138, 0.6114, 0.6965], ["I", "4e", 0.4466, 0.6589, 0.3481]]}}, "values": {"formation_energy_eV_per_atom": -0.155, "energy_above_hull_meV_per_atom": 146, "cohesive_energy_eV_per_atom": 4.09, "band_gap_eV": 2.94, "gap_is_direct": false, "least_direct_gap_eV": 3.02, "density_g_per_cm3": 3.94, "volume_Å3_per_atom": 12.84, "magnetic_order": "none", "formation_energy_with_spin_orbit_eV_per_atom": -0.15, "band_gap_with_spin_orbit_eV": 2.77, "least_direct_gap_with_spin_orbit_eV": 2.83, "covalent_groups_of_non_metals_per_formula_unit": {"C3H6N2S": 1}, "dimensions_of_bonding": 1, "is_polar": false, "nearest_neighbours_Å": {"N–H": 1.01, "C–H": 1.09, "C–N": 1.33, "C–S": 1.72, "Au–S": 2.31, "Au–I": 2.58}, "neighbours": {"Au1": "2 S at 2.31 Å (180° apart) and 2 Au at 3.16 Å", "Au2": "2 I at 2.58 Å (180° apart) and 2 Au at 3.16 Å", "C1": "2 N at 1.33 Å (110° apart) and 1 S at 1.72 Å", "C2 and C3": "2 H at 1.09 to 1.10 Å (109 to 110° apart), 1 N at 1.46 to 1.47 Å and 1 C at 1.54 Å (N–C–C 102°)", "N1 and N2": "1 H at 1.01 Å and 2 C at 1.33 to 1.47 Å (C–N–C 111 to 112°)", "H1, H3, H5 and H6": "1 C at 1.09 to 1.10 Å", "H2": "1 N at 1.01 Å, facing 1 S at 2.83 Å (N–H···S 122°)", "H4": "1 N at 1.01 Å, facing 1 I at 2.94 Å (N–H···I 152°)", "S": "1 C at 1.72 Å and 1 Au at 2.31 Å (C–S–Au 108°)", "I": "1 Au at 2.58 Å"}, "lowest_mixture_of_other_formulas": [{"formula": "NH4I", "space_group": "P4/nmm", "share_of_atoms": 0.429, "formation_energy_eV_per_atom": -0.499, "structure_is_from": "the Materials Project"}, {"formula": "C", "share_of_atoms": 0.191}, {"formula": "(NH4)2S", "space_group": "Fm-3m", "share_of_atoms": 0.131, "formation_energy_eV_per_atom": -0.377, "structure_is_from": "OQMD"}, {"formula": "AuS", "space_group": "C2/m", "share_of_atoms": 0.119, "formation_energy_eV_per_atom": -0.089, "structure_is_from": "our own calculations"}, {"formula": "C3H6N6", "space_group": "P2_1/c", "share_of_atoms": 0.119, "formation_energy_eV_per_atom": -0.23}, {"formula": "Au", "share_of_atoms": 0.012}], "energy_above_that_mixture_meV_per_atom": 146}, "measured": ["Measured at 173 K: a = 6.540 Å, b = 14.089 Å, c = 8.184 Å and β = 99.75° (Friedrichs and Jones, Acta Crystallographica C, 1999; COD 2008998). The relaxed volume is 3.2% smaller. In the measured cell, the relaxed fractional coordinates put every atom but H within 0.12 Å of its measured place, and every H within 0.24 Å. A measured place of H is often rough, above all where it was found with X-rays, which hardly see H and put it too near the atom that it is bonded to.", "Measured: volume 13.27 Å³/atom (173 K, diffraction)."], "notes_on_the_results": {"notes": ["DFT reaches this structure both by itself and after a learned potential has taken the relaxation's first steps. No distortion of lower symmetry was looked for, except any that an order of spins or orbitals brings, so the crystal may be unstable against one.", "The strongest bonds, judged by their lengths, form chains, and the shortest contact between those is H–H at 2.60 Å. Between atoms other than H it is N–N at 3.25 Å.", "The relaxed crystal is itself among the listed phases, and the Materials Project or the COD lists a sample in its space group.", "No moments survive from a start with parallel spins.", "The band gap is indirect, from Γ to a point near k = (0.36, 0.44, 0.13). The least direct gap lies at Γ. Here k is in the reciprocal axes of the conventional cell.", "Its band edges weren't searched for again with spin–orbit coupling, so its gap with that may be too wide."]}, "run_times": {"relaxation_and_ground_state": ["The learned potential PET-MAD, first guess at the structure, which DFT may not use (56 atoms): 29 s on 4 vCPUs (AMD EPYC).", "r²SCAN+rVV10 single point, 3 runs (56 atoms): from 10 s (12 k-points) to 17 s (20 k-points, spin-polarised) on 16 vCPUs (AMD EPYC), summing to 44 s.", "r²SCAN+rVV10 relaxation, 4 runs (56 atoms): from 17 s (8 k-points, 7 steps) to 42 s (12 k-points, 13 steps) on 16 vCPUs (AMD EPYC), summing to 1.8 min.", "r²SCAN+rVV10 single point with band energies, 5 runs (56 atoms, 20 k-points): from 16 s (bands at 21 k-points) to 43 s (bands at 81 k-points) on 16 vCPUs, summing to 2.1 min.", "r²SCAN+rVV10+SOC single point with band energies (56 atoms, 12 k-points, bands at 14 k-points): 44 s on 16 vCPUs (AMD EPYC).", "Together these used 88 vCPU-minutes."]}}